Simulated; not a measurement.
{"formula": "Y3Pt12Sn", "space_group": "P4/mmm", "property": "orbital make-up of the electronic states", "method": {"name": "r²SCAN, with Löwdin's projections of the states", "program": "our DFT code", "known_error": "In our tests on 61 crystals, our DFT code and VASP agreed within 0.05 eV on a centre and 1 point on a share nine times in ten, but another choice of orbitals often changes a share by 10 to 60% of itself, and typically moves a centre by 0.1 eV, or by 0.3 for an early metal's d and 0.7 for a metal's p."}, "notes": ["Our DFT code projects the states on free atoms' orbitals, made orthogonal by Löwdin's method, and our own script averages over energy, so counts and shares are approximate.", "A shell's centre is the mean energy of the middle 80% of its filled states, over all its element's atoms, and its marks are the means around their 10% and 90% points. Its count includes its share of the bonds, so a formally empty shell has one too.", "Energies are from the Fermi level, and states are counted down to −12 eV, or −17 for Y 4d, Sn 5s and Sn 5p. A shell may have gaps between its marks, so its centre is a mean and needn't be a level. Weight in a distant band can pull a mark far out, and the centre too.", "Densities of states are of both spins, and are converged to about 5%, except beside narrow peaks and in dips. Those at the Fermi level are averaged over about 0.1 eV, so beside a steep edge they take in its tail.", "The rest of the states lies in shells that aren't named, such as most elements' outer s, or in no orbital, as between the atoms. Most metals' empty p shells aren't projected on, so their neighbours' counts and shares take in part of that weight.", "The d shell of Y is wide enough to take in part of the neighbours' states, so its weight in the filled states and at the Fermi level can be too high.", "These states are calculated without spin–orbit coupling, which would split Pt 5d and Sn 5p."], "structure": {"cell": {"a": 4.086, "c": 16.265}, "sites": [["Y", "1a", 0, 0, 0], ["Y", "2g", 0, 0, 0.2514], ["Pt", "1c", 0.5, 0.5, 0], ["Pt", "1d", 0.5, 0.5, 0.5], ["Pt", "2h", 0.5, 0.5, 0.2541], ["Pt", "4i", 0, 0.5, 0.1264], ["Pt", "4i", 0, 0.5, 0.3798], ["Sn", "1b", 0, 0, 0.5]], "relaxed_in": "r²SCAN", "starting_structure": "a calculated one from the Alexandria database"}, "values": {"filled_shells": {"Y 4d": {"electrons_per_atom": 2.2, "centre_eV": -3.38, "lower_mark_eV": -5.6, "upper_mark_eV": -0.8}, "Pt 5d": {"electrons_per_atom": 9.0, "centre_eV": -3.1, "lower_mark_eV": -5.2, "upper_mark_eV": -1.1}, "Sn 5s": {"electrons_per_atom": 1.4, "centre_eV": -8.09, "lower_mark_eV": -10.6, "upper_mark_eV": -1.2}, "Sn 5p": {"electrons_per_atom": 2.4, "centre_eV": -5.28, "lower_mark_eV": -7.4, "upper_mark_eV": -1.7}}, "states_at_the_fermi_level_per_eV_per_atom": 0.62, "mean_states_per_eV_per_atom_in_ranges_from_the_fermi_level": {"−1.5 to 0 eV": 0.83, "−0.3 to 0 eV": 0.82, "0 to 0.3 eV": 0.46, "0 to 1.5 eV": 0.22}, "shares_at_the_fermi_level_percent": {"Pt 5d": 80, "Y 4d": 6, "Sn 5p": 2, "the rest": 12}, "states_at_the_fermi_level_per_eV_per_atom_of_its_element": {"Y 4d": 0.18, "Pt 5d": 0.66, "Sn 5s": 0.031, "Sn 5p": 0.22}}, "ground_state": {"method": "r²SCAN", "program": "our DFT code", "energy_above_hull_meV_per_atom": 1, "magnetic_order": "none"}, "notes_on_the_results": {"notes": ["Within 1.5 eV of the Fermi level the density of states, per eV and atom and averaged over about 0.1 eV, is highest (1.17) at the lower end of that range. Within 1.5 eV of the Fermi level it is lowest (0.075) at +0.65 eV."]}, "run_times": {"this_property": ["Our DFT code, r²SCAN single point with density of states (16 atoms, 243 k-points, 1,024-point k-mesh for the density of states): 33 s on 16 vCPUs (AMD EPYC)."]}}